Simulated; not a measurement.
{"formula": "FeSi", "space_group": "P2_13", "property": "the electronic and static permittivities, Born charges and optical vibrations at Γ", "method": {"name": "the dielectric response, starting from the crystal as relaxed in PBEsol", "program": "our DFT code", "as_run": ["Our DFT code calculated the response to a field and the vibrations at Γ by perturbation theory in PBEsol, for the relaxed crystal. The k-mesh may be coarse for the vibrations. It wasn't refined further, since a small error in their forces would change the static permittivity by under 4%."], "in_general": "Perturbation theory gives the electronic permittivity and, except in most magnets, the Born charges. Where it can't take the ground state's functional, another stands in. Harmonic vibrations give the ions' part. Against measurements, r²SCAN's electronic permittivity was typically 5% off (HSE06's 2%), at worst 31% high or 66% low, and the top frequency 3%. Across 120 crystals, r²SCAN's static permittivity was typically 4% off below 20, and 21% above. Our DFT code gives the electrons' response and force constants. A repeat uses VASP. Our own scripts take slopes where runs give only forces or Berry phases, impose symmetry and sum rules, find the modes, and apply Gonze and Lee's formulas.", "caveats": ["In our tests r²SCAN's ε∞ was 7% above measurement in GaAs, but 29% in Cu₂O, whose band edge has d states."]}, "caution": "Some of these results are doubtful; see the notes after them.", "structure": {"cell": {"a": 4.403}, "sites": [["Fe", "4a", 0.1131, 0.1131, 0.1131], ["Si", "4a", 0.409, 0.409, 0.409]], "relaxed_in": "PBEsol", "starting_structure": "a calculated one from the Materials Project"}, "values": {"electronic_permittivity": null, "static_permittivity": null, "refractive_index": null, "birefringence": null, "lowest_optical_vibration_at_Γ_in_cm⁻¹": null, "highest_vibration_at_Γ_without_the_longitudinal_shift_in_cm⁻¹": null, "highest_vibration_at_Γ_with_the_longitudinal_shift_in_cm⁻¹": null}, "notes_on_the_results": {"notes": ["Our DFT code calculated the response to a field and the vibrations at Γ by perturbation theory in PBEsol, for the relaxed crystal. The k-mesh may be coarse for the vibrations. It wasn't refined further, since a small error in their forces would change the static permittivity by under 4%.", "This tool's values are printed only as calculated, and are too unsure to count as results. In PBEsol the least direct gap is only 0.16 eV, which is under the limit that we set for relying on the response to a field.", "Electronic permittivity ε∞, with the ions held: 89.37. Well below the gap and above the vibrations, the mean gives a refractive index of 9.454. In PBEsol, whose gaps are usually too narrow, the least direct gap is only 0.16 eV, so the index and the figures that follow from it may be too large. In our tests r²SCAN's ε∞ was 7% above measurement in GaAs, but 29% in Cu₂O, whose band edge has d states.", "Born charges in e, as means over directions: Fe −4.37 (principal values −4.60, −4.60 and −3.91), Si +4.37 (principal values +3.90, +4.61 and +4.61).", "Static permittivity, with the ions free and the cell held: 110. Of the 20.8 that the ions add to the mean, 9.24 comes from the vibration at 351 cm⁻¹ (kinetic energy 52% Si and 48% Fe), 6.52 from that at 236 cm⁻¹ (67% Fe and 33% Si) and 2.59 from that at 376 cm⁻¹ (67% Si and 33% Fe). The polar vibrations' mean frequency, weighted by what each adds and taken over inverse squares, is 306 cm⁻¹.", "Optical vibrations at Γ, without the longitudinal shift, in cm⁻¹: 214 (×2), 236* (×3), 249, 308* (×3), 351* (×3), 353 (×2), 376* (×3), 414, 479* (×3). Those marked * are infrared-active. The lowest one's kinetic energy is 58% Fe and 42% Si, and the highest one's 82% Si and 18% Fe. With the field that a long polar wave brings, the highest frequency in any direction is 487 cm⁻¹."], "on_the_method": {"caveats": ["This tool's values are printed only as calculated, and are too unsure to count as results.", "In PBEsol, whose gaps are usually too narrow, the least direct gap is only 0.16 eV, so the index and the figures that follow from it may be too large."]}}, "run_times": {"this_calculation": ["Our DFT code, PBEsol DFPT Γ-point phonons, permittivity and Born charges with their ground state (8 atoms, 432 k-points, 1,600-point k-mesh for the field's response in a reduced basis): 2.2 min on 16 vCPUs (Intel Xeon)."]}}